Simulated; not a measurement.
{"material": "amorphous Ta₀.₈Mg₀.₂O₂.₂ on SiGe₃", "family": "amorphous insulators on silicon, germanium and other cubic channels", "design": {"channel": "SiGe3", "host": "Ta", "guest": "Mg", "share": 0.2, "nitrogen": 0}, "what": "one periodic stack of amorphous Ta₀.₈Mg₀.₂O₂.₂ and SiGe₃(001), with two interfaces", "formula": "Mg8Ta32Ge64O104Si24", "method": "A stack is periodic, with two abrupt interfaces on SiGe₃(001), and has no native oxide, interlayer, hydrogen or fixed charge. The insulator has just enough extra anions to take the electrons of the faces' cut bonds. The channel is an unstrained, ordered cell of eight atoms, and not a random alloy. The insulator was melted and quenched between the faces by the learned potential PET-MAD, with every mass set to 25 u, under restraints that keep the channel whole, its back bonds free of anions, the anions apart and the film unpolarised. Then r²SCAN relaxed it for up to about eight steps at one k-point, with the channel's inner planes held, and lined up the two sides by the potentials at their atoms. The insulator's edges are medians over 6 cells of the glass alone, which PET-MAD quenched and r²SCAN relaxed. They are from PBE0 with 1/ε∞ of exact exchange, in one snapshot of PET-MAD's zero-point and 300 K vibrations. The channel's edges are HSE06's at r²SCAN's lattice, with the valence edge raised as spin–orbit coupling raises r²SCAN's. The code is our DFT code, but for the channel's lattice and spin–orbit shift and the glass's ε∞, which are VASP's.", "check_against_measurements": {"summary": "This method failed its check, against internal photoemission from one group on 12 channels and photoemission from seven groups on silicon. Between channels, a change in the insulator's conduction edge over the channel's valence edge was 0.68 eV off (root mean square), where 0.5 was allowed and predicting no change gives 0.70. A change of insulator was 0.69 eV off for electrons, against 0.64, and 0.87 for holes, against 0.92. Without silica, both were about twice as far off as predicting no change. Against internal photoemission, the conduction edges of insulators other than silica lay 0.5 eV too low on silicon, on average, and 0.5 eV too high on germanium. Barriers for holes were 0.7 eV too high on average, and Al₂O₃'s and HfO₂'s on silicon 0.9 to 2.3 eV too high. Nine of the alloy channels weren't compared, SiGe among them. The channel's gap, which the barrier for electrons subtracts, is unchecked, as are the density, the permittivity and the bonds.", "properties": {}}, "caveats": ["The potential feels no long-range field, and it sets where the ions near the interface end up, and so the interface's dipole. Melting eight pairs again in r²SCAN moved their mean barriers by up to 0.7 eV, and the standard errors leave that out.", "A stack has a gap if r²SCAN gives it over 0.3 eV at its one k-point. The others are averaged in, and the mean is unsound if they are the majority.", "By our own rule, a cell is partly crystallised if its cations' strongest Bragg peak is over half a perfect crystal's. Glassy ones have 0.15 to 0.4 of it, and some lie between.", "The hybrid's gaps of these glasses can miss those of real films by about 2 eV either way. Silica's is 9.9 eV against a measured 8.9 (Afanas'ev and Stesmans, 2000)."], "this_stack": {"electron_barrier_ev": 1.714, "hole_barrier_ev": 3.38, "r2scan_gap_at_one_k_point_ev": 1.246}, "mean_of_all_stacks": {"electron_barrier_ev": 1.416, "hole_barrier_ev": 3.678, "percent_with_a_gap": 90.0}, "partly_crystallised": false, "strongest_bragg_peak_of_the_cations": 0.208, "mean_atom_of_the_channel_faces": {"bonds_to_insulator_anions": 2.0, "bonds_to_insulator_cations": 0.0, "bonds_along_the_face": 0.0, "share_with_under_four_bonds": 0.0}, "largest_force_left_ev_angstrom": 0.138, "quench_ps": 14.4, "structure_from_learned_potential": {"lattice_angstrom": [[11.229, 0.0, 0.0], [0.0, 11.229, 0.0], [0.0, 0.0, 32.401]], "sites_fractional": [["Ge", 0.0346, 0.0215, 0.437], ["Ge", 0.2372, 0.2397, 0.432], ["Ge", 0.9731, 0.4777, 0.4323], ["Ge", 0.2731, 0.7825, 0.43], ["Ge", 0.4857, 0.9867, 0.4344], ["Ge", 0.7604, 0.2721, 0.4319], ["Ge", 0.5344, 0.5235, 0.437], ["Ge", 0.7351, 0.7359, 0.4252], ["Ge", 0.375, 0.1248, 0.3898], ["Ge", 0.3763, 0.6209, 0.3936], ["Ge", 0.8753, 0.1193, 0.3942], ["Ge", 0.8733, 0.6187, 0.3861], ["Si", 0.1243, 0.3777, 0.3905], ["Si", 0.1316, 0.8872, 0.3879], ["Si", 0.6293, 0.3848, 0.3883], ["Si", 0.622, 0.8804, 0.3883], ["Si", 0.253, 0.0038, 0.3455], ["Si", 0.2492, 0.4998, 0.3489], ["Si", 0.7505, 0.0005, 0.3483], ["Si", 0.7492, 0.4988, 0.3444], ["Ge", 0.9988, 0.2492, 0.3486], ["Ge", 0.0043, 0.7539, 0.3481], ["Ge", 0.5025, 0.2539, 0.3483], ["Ge", 0.4984, 0.7496, 0.3477], ["Ge", 0.1264, 0.1236, 0.3032], ["Ge", 0.3736, 0.3764, 0.3032], ["Ge", 0.1264, 0.6236, 0.3032], ["Ge", 0.3736, 0.8764, 0.3032], ["Ge", 0.6264, 0.1236, 0.3032], ["Ge", 0.8736, 0.3764, 0.3032], ["Ge", 0.6264, 0.6236, 0.3032], ["Ge", 0.8736, 0.8764, 0.3032], ["Ge", 0.0014, 0.9986, 0.259], ["Ge", 0.2486, 0.2514, 0.259], ["Ge", 0.0014, 0.4986, 0.259], ["Ge", 0.2486, 0.7514, 0.259], ["Ge", 0.5014, 0.9986, 0.259], ["Ge", 0.7486, 0.2514, 0.259], ["Ge", 0.5014, 0.4986, 0.259], ["Ge", 0.7486, 0.7514, 0.259], ["Ge", 0.3736, 0.1236, 0.2156], ["Ge", 0.3736, 0.6236, 0.2156], ["Ge", 0.8736, 0.1236, 0.2156], ["Ge", 0.8736, 0.6236, 0.2156], ["Si", 0.1264, 0.3764, 0.2156], ["Si", 0.1264, 0.8764, 0.2156], ["Si", 0.6264, 0.3764, 0.2156], ["Si", 0.6264, 0.8764, 0.2156], ["Si", 0.2486, 0.9986, 0.1733], ["Si", 0.2486, 0.4986, 0.1733], ["Si", 0.7486, 0.9986, 0.1733], ["Si", 0.7486, 0.4986, 0.1733], ["Ge", 0.0014, 0.2514, 0.1733], ["Ge", 0.0014, 0.7514, 0.1733], ["Ge", 0.5014, 0.2514, 0.1733], ["Ge", 0.5014, 0.7514, 0.1733], ["Ge", 0.1264, 0.1236, 0.13], ["Ge", 0.3736, 0.3764, 0.13], ["Ge", 0.1264, 0.6236, 0.13], ["Ge", 0.3736, 0.8764, 0.13], ["Ge", 0.6264, 0.1236, 0.13], ["Ge", 0.8736, 0.3764, 0.13], ["Ge", 0.6264, 0.6236, 0.13], ["Ge", 0.8736, 0.8764, 0.13], ["Ge", 0.9919, 0.0077, 0.0882], ["Ge", 0.2535, 0.2486, 0.0881], ["Ge", 0.0021, 0.4973, 0.0847], ["Ge", 0.2518, 0.7463, 0.0858], ["Ge", 0.5093, 0.9964, 0.085], ["Ge", 0.7468, 0.254, 0.0824], ["Ge", 0.4957, 0.503, 0.0848], ["Ge", 0.7558, 0.7491, 0.0832], ["Ge", 0.3784, 0.1229, 0.0458], ["Ge", 0.3638, 0.6172, 0.0375], ["Ge", 0.8756, 0.1247, 0.0388], ["Ge", 0.8833, 0.6191, 0.0378], ["Si", 0.1319, 0.3701, 0.0461], ["Si", 0.1242, 0.8838, 0.0524], ["Si", 0.6235, 0.3873, 0.0407], ["Si", 0.6407, 0.8852, 0.0399], ["Si", 0.2337, 0.0107, 0.0112], ["Si", 0.2476, 0.4646, 0.996], ["Si", 0.7941, 0.9741, 0.9945], ["Si", 0.7258, 0.5286, 0.9973], ["Ge", 0.0408, 0.2229, 0.0012], ["Ge", 0.0102, 0.7752, 0.003], ["Ge", 0.4719, 0.2744, 0.0029], ["Ge", 0.519, 0.7432, 0.0036], ["Ta", 0.9487, 0.7608, 0.8507], ["O", 0.5253, 0.6421, 0.7773], ["O", 0.154, 0.4776, 0.9578], ["O", 0.5462, 0.0737, 0.6342], ["O", 0.9391, 0.4459, 0.8941], ["Ta", 0.2644, 0.9544, 0.5957], ["O", 0.2054, 0.3963, 0.7046], ["O", 0.2127, 0.9833, 0.7213], ["Ta", 0.8863, 0.8611, 0.5116], ["O", 0.2036, 0.9207, 0.9021], ["Mg", 0.2735, 0.8397, 0.6946], ["O", 0.6321, 0.3824, 0.8873], ["Ta", 0.7695, 0.5377, 0.8947], ["O", 0.7459, 0.029, 0.8243], ["O", 0.4531, 0.2921, 0.6279], ["O", 0.6988, 0.4469, 0.7645], ["O", 0.4249, 0.8195, 0.7262], ["O", 0.3709, 0.784, 0.8835], ["O", 0.6062, 0.6127, 0.7013], ["O", 0.3328, 0.8144, 0.8035], ["Ta", 0.661, 0.0974, 0.5176], ["O", 0.6657, 0.5578, 0.6162], ["Mg", 0.634, 0.3661, 0.5226], ["Ta", 0.8345, 0.9679, 0.7775], ["O", 0.7648, 0.474, 0.5479], ["O", 0.0084, 0.7511, 0.5267], ["O", 0.2488, 0.1573, 0.6214], ["O", 0.8927, 0.915, 0.8835], ["O", 0.7164, 0.2431, 0.6748], ["O", 0.3141, 0.3045, 0.4733], ["O", 0.6338, 0.6415, 0.8982], ["O", 0.8508, 0.8285, 0.8111], ["O", 0.2582, 0.3253, 0.5577], ["O", 0.2012, 0.7185, 0.7376], ["O", 0.8843, 0.9286, 0.5667], ["Ta", 0.8647, 0.2084, 0.6963], ["O", 0.4005, 0.0205, 0.852], ["O", 0.9605, 0.3503, 0.799], ["Ta", 0.1147, 0.0328, 0.7634], ["O", 0.3834, 0.5389, 0.5619], ["O", 0.2258, 0.5002, 0.6357], ["O", 0.099, 0.9757, 0.6015], ["O", 0.9445, 0.3427, 0.7158], ["O", 0.5945, 0.8504, 0.6703], ["O", 0.579, 0.0701, 0.7129], ["O", 0.7874, 0.0101, 0.6331], ["Mg", 0.2555, 0.1008, 0.6778], ["O", 0.193, 0.4558, 0.8714], ["O", 0.01, 0.9527, 0.4842], ["O", 0.1516, 0.5968, 0.5695], ["O", 0.8918, 0.8716, 0.9857], ["Ta", 0.5579, 0.0498, 0.8318], ["O", 0.9652, 0.1287, 0.6597], ["O", 0.3863, 0.1907, 0.6974], ["O", 0.6386, 0.6353, 0.4518], ["O", 0.2118, 0.3489, 0.793], ["O", 0.9611, 0.6265, 0.8159], ["Ta", 0.5765, 0.6694, 0.6461], ["O", 0.7594, 0.4899, 0.8399], ["O", 0.6935, 0.7715, 0.6086], ["O", 0.2492, 0.5243, 0.4958], ["O", 0.5249, 0.3721, 0.7021], ["Ta", 0.1, 0.3616, 0.748], ["O", 0.6193, 0.0014, 0.8859], ["O", 0.3827, 0.8773, 0.4514], ["O", 0.9438, 0.1714, 0.5716], ["O", 0.4764, 0.2936, 0.5422], ["O", 0.5793, 0.2054, 0.8216], ["Ta", 0.5562, 0.4934, 0.7416], ["Ta", 0.4626, 0.6467, 0.9078], ["Mg", 0.6218, 0.3781, 0.823], ["O", 0.9772, 0.3935, 0.6036], ["O", 0.3842, 0.3138, 0.8702], ["Mg", 0.3707, 0.411, 0.6683], ["O", 0.8746, 0.6707, 0.8939], ["O", 0.3613, 0.0561, 0.5619], ["O", 0.7102, 0.2242, 0.5527], ["Ta", 0.0546, 0.5283, 0.6151], ["O", 0.6223, 0.9844, 0.5617], ["O", 0.9898, 0.9242, 0.7549], ["Ta", 0.2774, 0.9053, 0.8486], ["O", 0.44, 0.5619, 0.644], ["O", 0.0236, 0.2784, 0.9513], ["O", 0.2692, 0.7978, 0.5774], ["O", 0.361, 0.5597, 0.723], ["O", 0.9229, 0.6305, 0.5975], ["O", 0.1338, 0.1368, 0.4531], ["O", 0.1985, 0.018, 0.8121], ["O", 0.1012, 0.1851, 0.7408], ["O", 0.4737, 0.7804, 0.9527], ["O", 0.8352, 0.8081, 0.4577], ["Ta", 0.6477, 0.9421, 0.617], ["Ta", 0.7723, 0.6257, 0.5741], ["O", 0.6418, 0.6445, 0.9938], ["O", 0.6769, 0.2425, 0.4766], ["Ta", 0.373, 0.6906, 0.7658], ["Mg", 0.8599, 0.4983, 0.7914], ["Ta", 0.3614, 0.2185, 0.5839], ["O", 0.4652, 0.4207, 0.7925], ["O", 0.1952, 0.7466, 0.4756], ["Ta", 0.4885, 0.3663, 0.9123], ["O", 0.1441, 0.1038, 0.9889], ["O", 0.5175, 0.2424, 0.9508], ["Mg", 0.12, 0.6571, 0.7924], ["Ta", 0.9442, 0.0443, 0.6037], ["O", 0.46, 0.7502, 0.6113], ["O", 0.3165, 0.9469, 0.649], ["O", 0.3439, 0.3604, 0.9839], ["O", 0.9748, 0.0913, 0.8086], ["Ta", 0.1865, 0.5816, 0.698], ["O", 0.7656, 0.4811, 0.9525], ["O", 0.2377, 0.7043, 0.659], ["O", 0.5098, 0.4624, 0.4873], ["O", 0.4296, 0.5348, 0.8667], ["Ta", 0.3586, 0.4112, 0.5174], ["O", 0.0135, 0.5452, 0.48], ["O", 0.1109, 0.7943, 0.84], ["O", 0.733, 0.8842, 0.7421], ["O", 0.7687, 0.7357, 0.5313], ["O", 0.3067, 0.9181, 0.9821], ["O", 0.0885, 0.2485, 0.873], ["O", 0.8321, 0.1118, 0.7416], ["Ta", 0.3271, 0.639, 0.6039], ["Ta", 0.534, 0.2039, 0.6742], ["O", 0.8705, 0.3723, 0.4525], ["Ta", 0.961, 0.2293, 0.8389], ["O", 0.2801, 0.5862, 0.8043], ["Ta", 0.3208, 0.432, 0.8291], ["Ta", 0.2685, 0.8058, 0.9394], ["Ta", 0.5715, 0.9143, 0.7267], ["O", 0.3046, 0.6409, 0.9376], ["O", 0.7863, 0.0138, 0.4988], ["Ta", 0.7826, 0.0322, 0.8909], ["O", 0.0327, 0.5704, 0.6716], ["Mg", 0.8526, 0.3202, 0.5681], ["O", 0.5342, 0.0479, 0.481], ["O", 0.4884, 0.5061, 0.9442], ["O", 0.8369, 0.1897, 0.8765], ["O", 0.5426, 0.9534, 0.7848], ["O", 0.0795, 0.5305, 0.7499], ["O", 0.1136, 0.7681, 0.9608], ["Ta", 0.0832, 0.393, 0.9111], ["O", 0.7685, 0.0357, 0.9497], ["Ta", 0.123, 0.6357, 0.5102]]}, "structure_after_r2scan": {"lattice_angstrom": [[11.229, 0.0, 0.0], [0.0, 11.229, 0.0], [0.0, 0.0, 32.401]], "sites_fractional": [["Ge", 0.0325, 0.021, 0.4354], ["Ge", 0.2321, 0.2381, 0.4303], ["Ge", 0.9706, 0.4763, 0.4308], ["Ge", 0.2725, 0.7822, 0.4287], ["Ge", 0.4826, 0.9853, 0.4323], ["Ge", 0.76, 0.2716, 0.4306], ["Ge", 0.5324, 0.523, 0.4354], ["Ge", 0.7308, 0.7331, 0.4238], ["Ge", 0.3727, 0.1251, 0.3893], ["Ge", 0.3738, 0.6196, 0.3936], ["Ge", 0.8727, 0.1176, 0.3941], ["Ge", 0.8713, 0.6184, 0.3856], ["Si", 0.1226, 0.3781, 0.3899], ["Si", 0.131, 0.8868, 0.3876], ["Si", 0.6291, 0.3842, 0.388], ["Si", 0.6214, 0.88, 0.3879], ["Si", 0.252, 0.0031, 0.3448], ["Si", 0.2485, 0.4992, 0.3481], ["Si", 0.7498, 0.9997, 0.3475], ["Si", 0.7487, 0.4981, 0.3436], ["Ge", 0.9974, 0.2482, 0.3482], ["Ge", 0.0039, 0.7534, 0.3474], ["Ge", 0.502, 0.2535, 0.3475], ["Ge", 0.4975, 0.7487, 0.3473], ["Ge", 0.1264, 0.1236, 0.3032], ["Ge", 0.3736, 0.3764, 0.3032], ["Ge", 0.1264, 0.6236, 0.3032], ["Ge", 0.3736, 0.8764, 0.3032], ["Ge", 0.6264, 0.1236, 0.3032], ["Ge", 0.8736, 0.3764, 0.3032], ["Ge", 0.6264, 0.6236, 0.3032], ["Ge", 0.8736, 0.8764, 0.3032], ["Ge", 0.0014, 0.9986, 0.259], ["Ge", 0.2486, 0.2514, 0.259], ["Ge", 0.0014, 0.4986, 0.259], ["Ge", 0.2486, 0.7514, 0.259], ["Ge", 0.5014, 0.9986, 0.259], ["Ge", 0.7486, 0.2514, 0.259], ["Ge", 0.5014, 0.4986, 0.259], ["Ge", 0.7486, 0.7514, 0.259], ["Ge", 0.3736, 0.1236, 0.2156], ["Ge", 0.3736, 0.6236, 0.2156], ["Ge", 0.8736, 0.1236, 0.2156], ["Ge", 0.8736, 0.6236, 0.2156], ["Si", 0.1264, 0.3764, 0.2156], ["Si", 0.1264, 0.8764, 0.2156], ["Si", 0.6264, 0.3764, 0.2156], ["Si", 0.6264, 0.8764, 0.2156], ["Si", 0.2486, 0.9986, 0.1733], ["Si", 0.2486, 0.4986, 0.1733], ["Si", 0.7486, 0.9986, 0.1733], ["Si", 0.7486, 0.4986, 0.1733], ["Ge", 0.0014, 0.2514, 0.1733], ["Ge", 0.0014, 0.7514, 0.1733], ["Ge", 0.5014, 0.2514, 0.1733], ["Ge", 0.5014, 0.7514, 0.1733], ["Ge", 0.1264, 0.1236, 0.13], ["Ge", 0.3736, 0.3764, 0.13], ["Ge", 0.1264, 0.6236, 0.13], ["Ge", 0.3736, 0.8764, 0.13], ["Ge", 0.6264, 0.1236, 0.13], ["Ge", 0.8736, 0.3764, 0.13], ["Ge", 0.6264, 0.6236, 0.13], ["Ge", 0.8736, 0.8764, 0.13], ["Ge", 0.9926, 0.0063, 0.0883], ["Ge", 0.254, 0.2476, 0.0879], ["Ge", 0.0012, 0.4964, 0.0848], ["Ge", 0.2524, 0.7445, 0.086], ["Ge", 0.5097, 0.9956, 0.085], ["Ge", 0.7467, 0.2525, 0.0827], ["Ge", 0.4947, 0.5017, 0.0843], ["Ge", 0.7553, 0.7479, 0.083], ["Ge", 0.3763, 0.1187, 0.0449], ["Ge", 0.3587, 0.6127, 0.0361], ["Ge", 0.8728, 0.1211, 0.0385], ["Ge", 0.881, 0.6161, 0.037], ["Si", 0.1288, 0.3664, 0.0458], ["Si", 0.1247, 0.8816, 0.0527], ["Si", 0.622, 0.3841, 0.0401], ["Si", 0.6362, 0.8796, 0.0388], ["Si", 0.2309, 0.0074, 0.0103], ["Si", 0.2447, 0.4561, 0.9952], ["Si", 0.7912, 0.9679, 0.9953], ["Si", 0.7217, 0.5258, 0.9967], ["Ge", 0.0386, 0.2178, 0.0016], ["Ge", 0.0086, 0.7738, 0.0045], ["Ge", 0.4705, 0.2704, 0.003], ["Ge", 0.5139, 0.7362, 0.003], ["Ta", 0.9411, 0.7508, 0.849], ["O", 0.5138, 0.6352, 0.7741], ["O", 0.1537, 0.4669, 0.956], ["O", 0.5346, 0.0667, 0.6326], ["O", 0.9321, 0.4307, 0.8926], ["Ta", 0.2526, 0.9554, 0.594], ["O", 0.1923, 0.3889, 0.7021], ["O", 0.1993, 0.9774, 0.719], ["Ta", 0.8824, 0.8592, 0.5096], ["O", 0.1938, 0.9064, 0.8999], ["Mg", 0.2625, 0.8355, 0.692], ["O", 0.6221, 0.3747, 0.8875], ["Ta", 0.761, 0.5268, 0.8936], ["O", 0.7374, 0.0189, 0.8231], ["O", 0.4413, 0.2863, 0.6272], ["O", 0.69, 0.4367, 0.7632], ["O", 0.4127, 0.8121, 0.724], ["O", 0.3735, 0.7853, 0.8815], ["O", 0.5991, 0.6023, 0.6997], ["O", 0.3237, 0.8039, 0.8019], ["Ta", 0.6557, 0.0946, 0.5155], ["O", 0.661, 0.5511, 0.6145], ["Mg", 0.6266, 0.3626, 0.5213], ["Ta", 0.824, 0.9595, 0.7758], ["O", 0.7586, 0.4698, 0.5457], ["O", 0.0051, 0.751, 0.5252], ["O", 0.2365, 0.1554, 0.6191], ["O", 0.8805, 0.901, 0.8826], ["O", 0.7027, 0.2362, 0.6746], ["O", 0.3085, 0.3029, 0.4721], ["O", 0.6281, 0.6324, 0.8955], ["O", 0.8455, 0.82, 0.8091], ["O", 0.2497, 0.328, 0.5556], ["O", 0.1905, 0.7123, 0.735], ["O", 0.8768, 0.9265, 0.5647], ["Ta", 0.8506, 0.2036, 0.6966], ["O", 0.3918, 0.0139, 0.85], ["O", 0.9539, 0.3417, 0.7984], ["Ta", 0.104, 0.0266, 0.7618], ["O", 0.3763, 0.5417, 0.5597], ["O", 0.2202, 0.496, 0.6343], ["O", 0.0871, 0.9699, 0.603], ["O", 0.9314, 0.3384, 0.7155], ["O", 0.5871, 0.8423, 0.669], ["O", 0.5667, 0.0595, 0.7114], ["O", 0.7739, 0.0013, 0.631], ["Mg", 0.2396, 0.0973, 0.6756], ["O", 0.1845, 0.4479, 0.8691], ["O", 0.0052, 0.9525, 0.4828], ["O", 0.147, 0.5961, 0.5677], ["O", 0.8903, 0.8672, 0.9855], ["Ta", 0.5507, 0.0411, 0.8305], ["O", 0.9491, 0.1235, 0.6596], ["O", 0.3744, 0.1796, 0.6966], ["O", 0.6326, 0.6365, 0.4513], ["O", 0.2042, 0.3413, 0.7907], ["O", 0.9499, 0.6168, 0.8139], ["Ta", 0.5719, 0.6621, 0.6447], ["O", 0.7525, 0.4733, 0.8392], ["O", 0.6866, 0.7646, 0.6066], ["O", 0.2472, 0.5266, 0.4924], ["O", 0.5121, 0.3636, 0.7013], ["Ta", 0.0894, 0.355, 0.7464], ["O", 0.6108, 0.9934, 0.8848], ["O", 0.3842, 0.8734, 0.4502], ["O", 0.9354, 0.1668, 0.5715], ["O", 0.4685, 0.2945, 0.5419], ["O", 0.5697, 0.1967, 0.8204], ["Ta", 0.5477, 0.4838, 0.7407], ["Ta", 0.4551, 0.6417, 0.9044], ["Mg", 0.6104, 0.3686, 0.8226], ["O", 0.9748, 0.3895, 0.5991], ["O", 0.3778, 0.3107, 0.8692], ["Mg", 0.364, 0.4109, 0.6672], ["O", 0.868, 0.6574, 0.892], ["O", 0.349, 0.0575, 0.5595], ["O", 0.7024, 0.2208, 0.5514], ["Ta", 0.0492, 0.5243, 0.6118], ["O", 0.6151, 0.9811, 0.5596], ["O", 0.9785, 0.92, 0.7521], ["Ta", 0.2706, 0.8973, 0.8468], ["O", 0.4337, 0.5584, 0.6416], ["O", 0.0182, 0.2709, 0.9511], ["O", 0.2637, 0.7982, 0.5762], ["O", 0.3489, 0.5518, 0.7192], ["O", 0.9168, 0.6258, 0.5949], ["O", 0.1273, 0.1386, 0.4522], ["O", 0.1908, 0.0081, 0.81], ["O", 0.0888, 0.1789, 0.7389], ["O", 0.4614, 0.7697, 0.9522], ["O", 0.8319, 0.8041, 0.4563], ["Ta", 0.6344, 0.9342, 0.6146], ["Ta", 0.7657, 0.6215, 0.572], ["O", 0.6373, 0.6402, 0.9907], ["O", 0.6755, 0.2415, 0.4752], ["Ta", 0.3605, 0.6822, 0.763], ["Mg", 0.85, 0.4867, 0.7902], ["Ta", 0.3501, 0.2185, 0.5817], ["O", 0.4571, 0.4135, 0.7905], ["O", 0.1926, 0.75, 0.4744], ["Ta", 0.4792, 0.3592, 0.913], ["O", 0.1408, 0.0998, 0.9881], ["O", 0.5156, 0.2358, 0.9509], ["Mg", 0.108, 0.6503, 0.7897], ["Ta", 0.9323, 0.0393, 0.6032], ["O", 0.4556, 0.7484, 0.6101], ["O", 0.306, 0.9447, 0.647], ["O", 0.3429, 0.3542, 0.9819], ["O", 0.9679, 0.0849, 0.8077], ["Ta", 0.1751, 0.5748, 0.6955], ["O", 0.7606, 0.4757, 0.9518], ["O", 0.2273, 0.7, 0.6565], ["O", 0.5047, 0.4598, 0.4856], ["O", 0.4209, 0.5335, 0.8627], ["Ta", 0.3521, 0.4119, 0.5149], ["O", 0.0108, 0.5469, 0.4783], ["O", 0.1022, 0.7846, 0.8373], ["O", 0.7235, 0.8744, 0.7405], ["O", 0.7647, 0.7325, 0.5297], ["O", 0.3021, 0.9171, 0.9798], ["O", 0.0837, 0.2375, 0.8725], ["O", 0.8176, 0.1063, 0.7416], ["Ta", 0.3211, 0.6395, 0.6022], ["Ta", 0.5205, 0.1953, 0.673], ["O", 0.8722, 0.3682, 0.4516], ["Ta", 0.9541, 0.2216, 0.8389], ["O", 0.2679, 0.5768, 0.801], ["Ta", 0.3102, 0.4254, 0.828], ["Ta", 0.2643, 0.7995, 0.9385], ["Ta", 0.5612, 0.9043, 0.7253], ["O", 0.2935, 0.6353, 0.9307], ["O", 0.7794, 0.0105, 0.4961], ["Ta", 0.7741, 0.0214, 0.8911], ["O", 0.0238, 0.5652, 0.6684], ["Mg", 0.8463, 0.3158, 0.5654], ["O", 0.5284, 0.0501, 0.4789], ["O", 0.4794, 0.5034, 0.942], ["O", 0.8302, 0.1774, 0.8759], ["O", 0.5338, 0.9435, 0.7836], ["O", 0.0697, 0.5243, 0.7476], ["O", 0.113, 0.7598, 0.9625], ["Ta", 0.0772, 0.3817, 0.9102], ["O", 0.7622, 0.0269, 0.95], ["Ta", 0.1205, 0.6375, 0.5081]]}, "definitions": "The barrier for holes is the channel's valence edge less the insulator's, and that for electrons is the insulator's conduction edge less the channel's. By our own rule, the glass's valence edge passes over one filled level for every 20 anions, which in oxides usually puts it 0.2 to 0.7 eV under the highest, and with nitrogen can put it further. Its conduction edge passes over up to as many empty levels that are spread over fewer than ten atoms.", "run_times": ["r²SCAN and HSE06 on the channel's crystal in our DFT code (8 atoms): 227 s on 16 vCPUs (AMD EPYC).", "melt, quench and vibrations of the glass with PET-MAD, 6 runs (96 atoms): 1,979 to 2,067 s each on 4 vCPUs (AMD EPYC).", "r²SCAN relaxation of the glass in our DFT code, 6 runs (96 atoms): 147 to 316 s each on 16 vCPUs (AMD EPYC).", "levels of the glass in our DFT code, once with HSE06 and twice with dielectric-dependent PBE0, 6 runs (96 atoms): 260 to 437 s each on 16 vCPUs (AMD EPYC, Intel Xeon).", "melt and quench of the insulator on the channel with PET-MAD, 10 runs (232 atoms): 490 to 1,484 s each on 16 vCPUs (AMD EPYC, Intel Xeon).", "r²SCAN relaxation of the stack in our DFT code, 10 runs (232 atoms): 252 to 480 s each on 16 vCPUs (AMD EPYC, Intel Xeon)."]}